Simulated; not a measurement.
{"property": "adsorption energy", "adsorbate": "Sn(NMe2)4", "adsorbate_name": "tetrakis(dimethylamido)tin", "adsorbate_formula": "C8H24N4Sn", "surface": "bare amorphous InGaZnO₄", "series": ["Adsorption of the compounds M(NMe2)4 on bare amorphous InGaZnO₄, changing the central atom M"], "definition": "The energy of the slab with one adsorbate, less those of the relaxed clean slab and the free adsorbate, so that a negative one means binding. It has no zero-point, thermal or spin–orbit term.", "method": "Plane-wave PAW DFT, with a dipole correction and Gaussian smearing of 0.01 eV, extrapolated to none. r²SCAN+rVV10 relaxed the slabs at a cutoff of 570 eV with the Γ point. rev-vdW-DF2, RPBE-D3, HSE06-D3 and ωB97M-V are self-consistent single points on those structures, at 510 eV (570 for ωB97M-V). D3 is the dftd3 library's, with zero damping for RPBE and Becke–Johnson damping for HSE06. The free adsorbate is in a box, at Γ, relaxed from a conformer that the learned potential OrbMol chose. The DFT code's cutoffs are the middle of a smooth edge, and its single points have its search for lower electronic states. The slab's runs have no spin, and that with the adsorbate was tested for a magnetic state.", "slab": "The slab was cut from a glass that the learned potential PET-MAD-S 1.6 quenched from the melt, and that r²SCAN+rVV10 relaxed to zero stress. Its lower part is held, and carries three split water molecules. That potential placed the water, and annealed the slab, and r²SCAN+rVV10 then chose among several forms. Its cell has 51 O, 12 Zn, 12 In, 12 Ga and 6 H, and one adsorbate on one side, which is 0.86 per nm².", "search": "The learned potential PET-MAD with D3 and another learned potential proposed poses from 240 starts and 48 further moves. DFT took a few steps in 10 trials, and went on to relax 2. The search was for the whole molecule, and didn't look for its reactions, whose products may lie much lower. Starts were put in contact, so a barrier may lie between the gas and a structure here.", "known_errors": "Against 25 measured energies of small molecules on bare MgO, TiO₂ and ZnO, r²SCAN+rVV10 passed our check. It missed them by 0.12 eV on average (20% of their mean), always binding too strongly, and changes between like cases by 0.08 eV (23%). The other methods' errors in the energies were 9% in rev-vdW-DF2, 17% in RPBE-D3, 24% in HSE06-D3 and 19% in ωB97M-V. None of those adsorbates had Sn, so this case counts as unchecked. In 76 adsorptions of molecules on silicon and, less often, its oxide and nitride, mostly weak ones, the mean differences from our values corrected to CCSD(T) were 8% (0.05 eV) for r²SCAN+rVV10, 10% for rev-vdW-DF2, 12% for ωB97M-V, 15% for RPBE-D3 and 17% for HSE06-D3. In 70 random cases, two searches that were at least as thorough as this one differed by over 0.05 eV in five (by up to 1.2 eV, or about 50%), and in a sixth only one of them found a minimum with the molecule whole. So a lower structure is missed in a few per cent or more. In 25 cases, 1.3 to 2 times the area moved the energy by 0.02 eV on average (1%), and 0.19 at most. In 27 cases on nine crystalline faces, a slab half as thick again moved it by 0.01 eV on average (1%) and 0.08 at most, but on rutile TiO₂(110) the thickness moved it by up to 0.3 eV (12%). ", "notes": ["This is one patch of 1.2 nm² of one glass, whose sites differ from each other and from other patches'."], "adsorption_energy_eV": {"r²SCAN+rVV10": -4.03, "rev-vdW-DF2": -3.27, "RPBE-D3": -3.09, "HSE06-D3": -3.7, "ωB97M-V": -3.93}, "agreement": "The 5 functionals agree on the sign. They span 0.94 eV, or 23% of r²SCAN+rVV10's value.", "log10_of_the_desorption_rate_per_s": {"about": "Only an estimate, which takes the binding energy for the barrier. Its prefactor of 1e16 per second is assumed, and could be off by two or three powers of ten. Each 0.1 eV of error in the energy is about another, and r²SCAN+rVV10 mostly binds too strongly, so the true rate is probably higher, and may lie outside the range. A reaction may come first.", "150 °C": {"r²SCAN+rVV10": -32, "range_over_the_functionals": [-32, -21]}, "300 °C": {"r²SCAN+rVV10": -19, "range_over_the_functionals": [-19, -11]}}, "in_r²SCAN+rVV10": {"geometry": {"about": "A bond here is a distance within 0.4 Å of the sum of two covalent radii, or 0.3 Å with H.", "binding": "Its Sn is bonded to 2 O of the surface; 1 of its N is bonded to 1 In of the surface; 1 of its N is bonded to 1 Zn of the surface; 1 of its N is bonded to 1 Ga of the surface.", "bonds_to_the_surface": {"adsorbate Sn (which had bonds to 4 N) to surface O (which had bonds to 1 Ga and 1 In)": {"ang": [2.08], "bond_index_ICOBI": [0.49]}, "adsorbate N (which had bonds to 2 C and 1 Sn) to surface In (which had bonds to 4 O)": {"ang": [2.2], "bond_index_ICOBI": [0.46]}, "adsorbate N (which had bonds to 2 C and 1 Sn) to surface Zn (which had bonds to 3 O)": {"ang": [2.03], "bond_index_ICOBI": [0.27]}, "adsorbate N (which had bonds to 2 C and 1 Sn) to surface Ga (which had bonds to 4 O)": {"ang": [2.05], "bond_index_ICOBI": [0.5]}, "adsorbate Sn (which had bonds to 4 N) to surface O (which had bonds to 1 Ga, 1 In and 1 Zn)": {"ang": [2.29], "bond_index_ICOBI": [0.34]}}, "height_of_its_lowest_N_over_the_outermost_O_ang": 0.25, "its_most_changed_bonds_free_and_adsorbed_ang": {"Sn–N": [[2.033, 2.395], [2.033, 2.255], [2.033, 2.251], [2.033, 2.068]], "C–N": [[1.451, 1.484], [1.45, 1.477], [1.451, 1.476], [1.451, 1.472]], "C–H": [[1.098, 1.083], [1.102, 1.092], [1.102, 1.095], [1.102, 1.095]]}, "largest_move_in_the_slab_but_for_H_ang": {"O": 0.54}, "shortest_distance_to_its_periodic_images_ang": 3.35}, "parts_of_the_energy_eV": {"straining_the_slab": 1.64, "straining_the_adsorbate": 3.23, "between_its_periodic_images_without_the_slab": -0.02, "joining_the_two_in_those_shapes": -8.88}, "rVV10's_term_within_the_whole_eV": -1.09, "bader_charges_e": {"net_on_the_adsorbate's_atoms": 0.24, "at_its_closest_bonds_before_and_after": {"surface O (which had bonds to 1 Ga and 1 In)": [-1.18, -1.3], "surface In (which had bonds to 4 O)": [1.84, 1.86], "surface Zn (which had bonds to 3 O)": [1.28, 1.26], "adsorbate N (which had bonds to 2 C and 1 Sn)": [-1.24, -1.19]}}, "dipole_of_the_free_adsorbate_debye": 0.0, "shift_of_the_vacuum_level_on_adsorption_eV": -1.42, "other_relaxed_structures": [{"binding": "1 of its N is bonded to 1 Ga of the surface; 1 of its N is bonded to 1 Zn of the surface; its Sn is bonded to 1 O of the surface.", "closest_bonds": ["adsorbate N (which had bonds to 2 C and 1 Sn) to surface Ga (which had bonds to 4 O), 2.02 Å", "adsorbate N (which had bonds to 2 C and 1 Sn) to surface Zn (which had bonds to 3 O), 2.03 Å"], "energy_from_the_same_zero_eV": -3.67}], "structure": {"about": "In Å, from the slab's nearest atom, with z along the outward normal.", "cell_ang": [[10.829, 0.0, 0.0], [0.318, 10.751, 0.0], [0.0, 0.0, 35.0]], "adsorbate": ["Sn 0.92 2.19 2.06", "C 3.72 2.54 3.39", "N 3.26 1.72 2.24", "C 4.07 0.50 2.27", "H 4.80 2.69 3.33", "H 3.49 2.05 4.34", "H 3.24 3.52 3.38", "H 3.91 -0.14 1.41", "H 3.90 -0.09 3.17", "H 5.14 0.78 2.26", "C -1.00 -0.28 2.76", "N 0.24 0.05 2.01", "C 1.27 -0.92 2.42", "H -0.96 0.06 3.80", "H -1.14 -1.37 2.75", "H -1.87 0.16 2.29", "H 0.87 -1.93 2.32", "H 2.15 -0.82 1.79", "H 1.60 -0.79 3.46", "C -1.07 4.58 2.29", "N -1.00 3.29 1.60", "C -2.24 2.57 1.95", "H -1.27 4.43 3.36", "H -0.14 5.14 2.21", "H -1.89 5.18 1.89", "H -2.22 2.29 3.01", "H -2.36 1.69 1.33", "H -3.11 3.21 1.77", "C 0.85 1.59 5.10", "N 0.73 2.61 4.08", "C 1.04 3.91 4.63", "H 0.74 0.59 4.68", "H 0.07 1.71 5.87", "H 1.82 1.63 5.62", "H 1.18 4.66 3.84", "H 1.96 3.89 5.22", "H 0.24 4.27 5.29"], "nearest_atoms_of_the_slab": ["Zn 0.00 0.00 0.00", "Ga -0.81 3.34 -0.44", "O 1.95 3.86 1.35", "In 3.72 2.93 0.46", "O 0.51 1.91 -0.17", "O -1.89 -2.86 1.11", "O -5.18 3.43 0.62", "Zn 3.30 -0.39 -0.88", "O 4.05 -1.99 -0.11", "O -2.53 2.92 -0.92", "Zn 2.37 -2.69 0.03", "O 1.14 -3.90 0.65", "O -1.87 -0.05 -0.57", "O -0.12 5.13 -0.43", "Ga -0.38 6.90 0.16", "Ga 1.68 5.09 0.04", "O 1.34 -1.19 -0.92", "O 3.19 1.47 -0.93", "Ga -4.37 3.27 -0.96", "Ga -2.31 -1.80 -0.34", "In -2.62 1.21 -2.16", "Zn 5.38 -2.24 -1.48"]}}, "orbital_levels_from_the_vacuum_eV": {"about": "A thin slab's edges differ from a thick crystal's, and may be those of either face. An empty level within 1.2 eV of the vacuum is left out.", "r²SCAN+rVV10": {"clean_slab_over_the_whole_zone": {"highest_filled": -7.22, "lowest_empty": -5.28}, "free_adsorbate": {"highest_filled": -4.72}, "with_the_adsorbate_on_the_mesh": {"highest_filled": -4.74, "lowest_empty": -3.88, "shares_of_those_on_the_adsorbate": [0.98, 0.03]}}, "HSE06": {"clean_slab_over_the_whole_zone": {"highest_filled": -8.01, "lowest_empty": -4.99}, "free_adsorbate": {"highest_filled": -5.41}, "with_the_adsorbate_on_the_mesh": {"highest_filled": -5.39, "lowest_empty": -3.56, "shares_of_those_on_the_adsorbate": [0.98, 0.03]}}}, "runs_below": "They are those on the slab with its adsorbate, and any that ran out of memory. The references' had like inputs, and are left out with their warnings. The first steps were stopped after six on purpose, which the DFT code can call a failure.", "run_times": ["run in the DFT code that needed more memory, 4 runs: 44 to 560 s each on 8 vCPUs (AMD EPYC, Intel Xeon).", "relaxations with a learned potential, and not DFT (130 atoms): 56 s on one shared H100.", "search for poses with the learned potential PET-MAD-S 1.6.0 and D3 (130 atoms): 2,027 s on 16 vCPUs (AMD EPYC).", "r²SCAN+rVV10 first steps from several poses in the DFT code, 3 runs (130 atoms): 243 to 500 s each on 8 vCPUs (AMD EPYC).", "r²SCAN+rVV10 relaxation, 2 runs (130 atoms): 147 to 454 s each on 8 vCPUs (AMD EPYC, Intel Xeon).", "r²SCAN+rVV10 single point, 2 runs (130 atoms): 148 to 179 s each on 16 vCPUs (AMD EPYC, Intel Xeon).", "rev-vdW-DF2 and RPBE single points (130 atoms): 185 s on 8 vCPUs (Intel Xeon).", "HSE06 single point (130 atoms): 333 s on 8 vCPUs (AMD EPYC).", "ωB97M-V single point (130 atoms): 856 s on 16 vCPUs (Intel Xeon)."]}